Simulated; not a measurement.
{"formula": "ScPd2Zn3", "space_group": "P6/mmm", "property": "surface energy and work function", "of": {"face": "(0 0 0 1)", "terminations": ["ScPd2, with 3 Zn at 2.16 Å beneath it as cut", "3 Zn, with ScPd2 at 2.16 Å beneath it as cut"]}, "method": {"name": "r²SCAN on a slab", "program": "dft", "known_error": "In our r²SCAN tests, work functions were 0.2 eV too low on average and up to 0.7 (37 faces of 16 crystals), and five elements' mean surface energies within 21% of measurement; compounds' are untested."}, "notes": ["The surface stress is rough: in our test on one face of a metal, it went from 0.8 to 1.9 N/m with the mesh and the thickness.", "The cut breaks 26.9 Pd–Zn (2.61 Å) and 26.9 Sc–Zn (3.33 Å) bonds per nm², for the two new faces together.", "The slab's two sides differ, so its energy and stress are their means, and any pair of numbers is in the order of the terminations.", "The slab is bare and stoichiometric. A learned potential (PET-OMat) chose its cut and starting positions, from which r²SCAN relaxed it, with its middle held. A reconstruction may have been missed, and no other thickness was tried."], "values": {"mean_surface_energy_J_per_m2": 1.44, "work_function_eV": [4.3, 4.53], "mean_tensile_surface_stress_averaged_over_directions_N_per_m": 1.1, "outer_atoms_move_out_from_slab_middle_A": [{"Sc": -0.37, "Pd": -0.05}, {"Zn": -0.02}]}, "structure": {"cell": {"a": 5.071, "c": 4.31}, "sites": [["Sc", "1a", 0, 0, 0], ["Pd", "2c", "1/3", "2/3", 0], ["Zn", "3g", 0.5, 0, 0.5]], "relaxed_in": "r²SCAN", "starting_structure": "a calculated one from the Alexandria database", "slab": {"atoms": 24, "thickness_A": 17.2, "surface_cell": {"a": 5.07, "b": 5.07, "gamma": 120.0}}}, "ground_state": {"method": "r²SCAN", "program": "dft", "energy_above_hull_meV_per_atom": 5, "magnetic_order": "none"}, "run_times": {"this_property": ["The learned potential PET-OMat, first guess at the structure, which DFT may not use (6 atoms): 13 s on 4 vCPUs (AMD EPYC).", "The learned potential PET-OMat, screening and relaxations of candidate slabs, 3 runs (at most 112 atoms): from 37 s (1 face) to 5.4 min (12 faces) on 16 vCPUs, summing to 6.6 min.", "r²SCAN relaxation in a fixed cell, 5 runs (cell with vacuum): from 21 s (24 atoms, 64 k-points, 5 steps) to 2.6 min (60 atoms, 25 k-points, 8 steps) on 16 vCPUs, summing to 6.4 min.", "r²SCAN single point, 7 runs: from 23 s (24 atoms, 121 k-points, cell with vacuum) to 1.7 min (48 atoms, 81 k-points, cell with vacuum) on 16 vCPUs, summing to 5.6 min.", "r²SCAN single point, 3 runs (6 atoms): from 13 s (1,936 k-points) to 38 s (2,366 k-points) on 4 vCPUs (AMD EPYC), summing to 86 s.", "Together these used 5.1 vCPU-hours.", "These runs were for 5 cuts of its faces together."]}}